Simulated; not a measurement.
{"formula": "C20H18Fe3N4O18", "space_group": "P-1", "property": "orbital make-up of the electronic states", "method": {"name": "r²SCAN+rVV10, with Löwdin's projections of the states", "program": "our DFT code", "known_error": "In our tests on 61 crystals, our DFT code and VASP agreed within 0.05 eV on a centre and 1 point on a share nine times in ten, but another choice of orbitals often changes a share by 10 to 60% of itself, and typically moves a centre by 0.1 eV, or by 0.3 for an early metal's d and 0.7 for a metal's p."}, "notes": ["Our DFT code projects the states on free atoms' orbitals, made orthogonal by Löwdin's method, and our own script averages over energy, so counts and shares are approximate.", "A shell's centre is the mean energy of the middle 80% of its filled states, over all its element's atoms, and its marks are the means around their 10% and 90% points. Its count includes its share of the bonds, so a formally empty shell has one too.", "Energies are from the valence-band top, and states are counted down to −12 eV. A shell may have gaps between its marks, so its centre is a mean and needn't be a level. Weight in a distant band can pull a mark far out, and the centre too.", "The shares of the highest filled and the lowest empty state are means over any states that are degenerate with them. Those within 0.3 eV can differ, since a flatter band nearby can outweigh that state.", "The rest of the states lies in shells that aren't named, such as most elements' outer s, or in no orbital, as between the atoms. Most metals' empty p shells aren't projected on, so their neighbours' counts and shares take in part of that weight.", "The remaining notes are on the crystal's structure and ground state.", "Without a U, the gap in r²SCAN+rVV10 of a compound with moments on an open d shell can be several times too narrow.", "r²SCAN+rVV10 can choose the wrong magnetic order, or give one to a crystal that really has none."], "caution": "Some of these results are doubtful; see the notes after them.", "structure": {"cell": {"a": 6.336, "b": 9.374, "c": 10.092, "alpha": 107.42, "beta": 90.23, "gamma": 102.05}, "sites": [["N", "2i", 0.271, 0.5083, 0.7695], ["N", "2i", 0.3314, 0.6629, 0.7953], ["H", "2i", -0.0056, 0.0128, 0.7289], ["H", "2i", 0.1568, 0.2709, 0.362], ["H", "2i", 0.1905, 0.1186, 0.4743], ["H", "2i", 0.2317, 0.0018, 0.7778], ["H", "2i", 0.2375, 0.8532, 0.0818], ["H", "2i", 0.3371, 0.0626, 0.3531], ["H", "2i", 0.3603, 0.8361, 0.4728], ["H", "2i", 0.3597, 0.7253, 0.8977], ["H", "2i", 0.4024, 1.0112, 0.1063], ["Fe", "1a", 0, 0, 0], ["Fe", "2i", 0.2053, 0.304, 0.8364], ["C", "2i", 0.1905, 0.3559, 0.1353], ["C", "2i", 0.2033, 0.3942, 0.3874], ["C", "2i", 0.2236, 0.4594, 0.2808], ["C", "2i", 0.2316, 0.4203, 0.6378], ["C", "2i", 0.2457, 0.4855, 0.5256], ["C", "2i", 0.2821, 0.6204, 0.3116], ["C", "2i", 0.3036, 0.6964, 0.1994], ["C", "2i", 0.3059, 0.6463, 0.5567], ["C", "2i", 0.3206, 0.7124, 0.4486], ["C", "2i", 0.3552, 0.7392, 0.7003], ["O", "2i", 0.1154, 0.2155, 0.117], ["O", "2i", 0.1122, 0.0544, 0.8076], ["O", "2i", 0.1353, 0.7207, 0.1499], ["O", "2i", 0.1805, 0.2753, 0.622], ["O", "2i", 0.1975, 0.0339, 0.3899], ["O", "2i", 0.2448, 0.4149, 0.0396], ["O", "2i", 0.2848, 0.9387, 0.0414], ["O", "2i", 0.4217, 0.8841, 0.7386], ["O", "2i", 0.4879, 0.7449, 0.1646]], "relaxed_in": "r²SCAN+rVV10", "starting_structure": "a measured one from the Crystallography Open Database"}, "values": {"filled_shells": {"N 2p": {"electrons_per_atom": 2.9, "centre_eV": -6.5, "lower_mark_eV": -10.8, "upper_mark_eV": -2.2}, "H 1s": {"electrons_per_atom": 0.4, "centre_eV": -9.11, "lower_mark_eV": -11.2, "upper_mark_eV": -5.9}, "Fe 3d": {"electrons_per_atom": 6.1, "centre_eV": -3.36, "lower_mark_eV": -6.5, "upper_mark_eV": -0.5}, "C 2p": {"electrons_per_atom": 2.2, "centre_eV": -7.06, "lower_mark_eV": -10.6, "upper_mark_eV": -3.4}, "O 2p": {"electrons_per_atom": 4.8, "centre_eV": -6.11, "lower_mark_eV": -10.0, "upper_mark_eV": -3.3}}, "shares_within_0.3_eV_of_the_valence_band_top_percent": {"Fe 3d": 82, "C 2p": 11, "O 2p": 4, "N 2p": 1, "the rest": 2}, "shares_within_0.3_eV_of_the_conduction_band_bottom_percent": {"C 2p": 59, "Fe 3d": 15, "O 2p": 14, "N 2p": 9, "the rest": 3}, "shares_of_the_highest_filled_state_percent": {"Fe 3d": 85, "C 2p": 9, "O 2p": 3, "N 2p": 1, "the rest": 2}, "shares_of_the_lowest_empty_state_percent": {"C 2p": 64, "O 2p": 15, "N 2p": 9, "Fe 3d": 9, "the rest": 3}}, "ground_state": {"method": "r²SCAN+rVV10", "program": "our DFT code", "energy_above_hull_meV_per_atom": 166, "magnetic_order": "antiferromagnetic"}, "notes_on_the_results": {"notes": ["What a shell has below the lowest energy that is counted, as in the 2s bands of N, O and F, is left out, so its count can be short. That limit may run through a band here, so the marks and centres of N 2p, H 1s, C 2p and O 2p may depend on it."]}, "run_times": {"this_property": ["Our DFT code, r²SCAN+rVV10 single point with density of states (126 atoms, 36 k-points, 252-point k-mesh for the density of states, spin-polarised): 23 min on 16 vCPUs (AMD EPYC)."]}}